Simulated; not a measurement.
{"series": "Crystals of Dy with 1 ligand bound by 2 N, 3 ligands bound by 2 O", "what_changes": "the ligands, or the crystal's form", "about": "These values are gathered from the members' own records, and the series may have further members that aren't given here. A pair of members is compared in the methods that have both. The methods disagree on it if two put it in opposite orders, each by more than any stated margin, and it's otherwise too close to tell if one is within that margin. Signs are counted likewise. A percentage is null where the mean size is within the margin. Agreement between methods doesn't show that they're right.", "quantities": [{"quantity": "the static energy of sublimation, in kJ/mol", "methods_and_checks": ["Plane-wave PAW DFT in VASP 6.6.1, at 520 eV, without spin–orbit coupling. rev-vdW-DF2 relaxed the crystal, with its cell and in its starting symmetry unless a mode at Γ proved clearly unstable, and the free molecule. r²SCAN-D4, r²SCAN+rVV10 and, in all but the dearest crystals, PBE0-D4 are single points on those structures. The compound is taken to stay this crystal and to evaporate whole: melting, other crystal forms, the loss of a ligand and decomposition weren't calculated, so a value doesn't show that it can be sublimed. In a check against measurements, rev-vdW-DF2 met our marks for enthalpies and temperatures, but missed our mark for changes between like compounds. They're mostly halides, carbonyls, cyclopentadienyls and β-diketonates, with no amide or alkoxide. Some vibrations, single points and gases' shapes were redone after its first scores. On 69 measured crystals the enthalpy's mean error was 13% in rev-vdW-DF2, 13% in r²SCAN-D4, 19% in r²SCAN+rVV10 and 11% in PBE0-D4, with biases of +8%, +3%, +17% and +3%. Part of that is the measurements', as two of one compound differ by 13% on average, in the 39 that have several. In rev-vdW-DF2 the change between 92 like pairs was off by 14 kJ/mol (81% of its mean size), with the right sign in 40 of the 53 changes of 10 kJ/mol or more. On 29, the kelvins at which a measured pressure is reached were off by 8%, 12%, 8% and 12%, in that order of methods, and the pressures by a mean 1.0, 1.6, 1.0 and 1.7 powers of ten. For the 16 metal-organics, hypothetical packings included, log10 of the calculated pressure over the measured one averaged +1.2, +1.9, +0.1 and +2.4, and 9 M(acac)3's entropies of sublimation were 12 to 20% too high, which r²SCAN+rVV10's high enthalpies offset. Hypothetical packings were off by 24% in 25 enthalpies and 15% in 6 temperatures, in rev-vdW-DF2. The worst temperature, ZrBr4's, was off by -44%."], "members": [{"member": "Dy(thd)3(bipy) (thd is CC(C)(C)C(=O)C=C([O-])C(C)(C)C; bipy is c1ccnc(c1)-c1ccccn1) in P-1, COD 1519646", "note": "Free Dy(thd)3(bipy) has 1 mode under 15 cm⁻¹ in size. Unless it's only a group's turning, such a mode swings too far in the harmonic model, and each may overstate the pressure two to four times.", "rev-vdW-DF2": 206.7, "r²SCAN-D4": 181.8, "r²SCAN+rVV10": 215.4, "PBE0-D4": 174.6}, {"member": "Dy(bipy)(hfac)3 (bipy is c1ccnc(c1)-c1ccccn1; hfac is FC(F)(F)C(=O)C=C([O-])C(F)(F)F) in P2_1/c, COD 4335317", "rev-vdW-DF2": 165.6, "r²SCAN-D4": 161.3, "r²SCAN+rVV10": 196.7}, {"member": "Dy(C10H10F7O2)3(bipy) (C10H10F7O2 is CC(C)(C)C(=O)C=C([O-])C(F)(F)C(F)(F)C(F)(F)F; bipy is c1ccnc(c1)-c1ccccn1) in P2_1/c, COD 7224101", "rev-vdW-DF2": 192.9, "r²SCAN-D4": 177.2, "r²SCAN+rVV10": 218.9, "PBE0-D4": 159.9}, {"member": "Dy(C10H10F7O2)3(phen) (C10H10F7O2 is CC(C)(C)C(=O)C=C([O-])C(F)(F)C(F)(F)C(F)(F)F; phen is c1cnc2c(c1)ccc1cccnc12) in P2_1/c, COD 7224102", "rev-vdW-DF2": 197.1, "r²SCAN-D4": 177.5, "r²SCAN+rVV10": 220.8, "PBE0-D4": 162.5}], "agreement": {"margin": 2.0, "all methods": {"on_each_member's_sign": {"agree": 4, "disagree": 0}, "on_each_pair's_order": {"agree": 3, "disagree": 2, "too_close_to_tell": 1}}, "r²SCAN-D4 against rev-vdW-DF2": {"on_each_member's_sign": {"agree": 4, "disagree": 0}, "on_each_pair's_order": {"agree": 5, "disagree": 0, "too_close_to_tell": 1}, "mean_difference": -16.1, "mean_absolute_difference_as_percent_of_the_mean_size": 8.5, "mean_absolute_difference_in_changes_between_members_as_percent_of_their_mean_size": 51.5}, "r²SCAN+rVV10 against rev-vdW-DF2": {"on_each_member's_sign": {"agree": 4, "disagree": 0}, "on_each_pair's_order": {"agree": 3, "disagree": 2, "too_close_to_tell": 1}, "mean_difference": 22.4, "mean_absolute_difference_as_percent_of_the_mean_size": 11.7, "mean_absolute_difference_in_changes_between_members_as_percent_of_their_mean_size": 54.5}, "PBE0-D4 against rev-vdW-DF2": {"on_each_member's_sign": {"agree": 3, "disagree": 0}, "on_each_pair's_order": {"agree": 3, "disagree": 0}, "mean_difference": -33.2, "mean_absolute_difference_as_percent_of_the_mean_size": 16.7, "mean_absolute_difference_in_changes_between_members_as_percent_of_their_mean_size": 18.1}}}]}